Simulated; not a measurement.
{"formula": "Na3MnV2Se6", "space_group": "C2/m", "property": "orbital make-up of the electronic states", "method": {"name": "r²SCAN, with Löwdin's projections of the states", "program": "our DFT code", "known_error": "In our tests on 61 crystals, our DFT code and VASP agreed within 0.05 eV on a centre and 1 point on a share nine times in ten, but another choice of orbitals often changes a share by 10 to 60% of itself, and typically moves a centre by 0.1 eV, or by 0.3 for an early metal's d and 0.7 for a metal's p."}, "notes": ["Our DFT code projects the states on free atoms' orbitals, made orthogonal by Löwdin's method, and our own script averages over energy, so counts and shares are approximate.", "A shell's centre is the mean energy of the middle 80% of its filled states, over all its element's atoms, and its marks are the means around their 10% and 90% points. Its count includes its share of the bonds, so a formally empty shell has one too.", "Energies are from the Fermi level, and states are counted down to −12 eV, or −17 for V 3d and Se 4p. A shell may have gaps between its marks, so its centre is a mean and needn't be a level. Weight in a distant band can pull a mark far out, and the centre too.", "Densities of states are of both spins, and are converged to about 5%, except beside narrow peaks and in dips. Those at the Fermi level are averaged over about 0.1 eV, so beside a steep edge they take in its tail.", "The rest of the states lies in shells that aren't named, such as most elements' outer s, or in no orbital, as between the atoms. Most metals' empty p shells aren't projected on, so their neighbours' counts and shares take in part of that weight.", "These states are calculated without spin–orbit coupling, which would split Se 4p.", "The remaining notes are on the crystal's structure and ground state.", "Without a U, r²SCAN can turn an insulating sulfide or selenide with moments into a metal, as r²SCAN did GaV₄S₈ in our tests, though most such metals had no gap in HSE06 either.", "r²SCAN can give a metal moments that are too large, or that the real one lacks, and can choose the wrong order."], "values": {"filled_shells": {"Mn 3d": {"electrons_per_atom": 5.3, "centre_eV": -3.62, "lower_mark_eV": -4.7, "upper_mark_eV": -2.0}, "V 3d": {"electrons_per_atom": 3.7, "centre_eV": -1.68, "lower_mark_eV": -4.3, "upper_mark_eV": -0.3}, "Se 4p": {"electrons_per_atom": 4.9, "centre_eV": -2.97, "lower_mark_eV": -4.7, "upper_mark_eV": -1.3}}, "states_at_the_fermi_level_per_eV_per_atom": 0.27, "mean_states_per_eV_per_atom_in_ranges_from_the_fermi_level": {"−1.5 to 0 eV": 0.46, "−0.3 to 0 eV": 0.38, "0 to 0.3 eV": 0.37, "0 to 1.5 eV": 0.2}, "shares_at_the_fermi_level_percent": {"V 3d": 51, "Se 4p": 38, "Mn 3d": 6, "the rest": 4}, "states_at_the_fermi_level_per_eV_per_atom_of_its_element": {"Mn 3d": 0.2, "V 3d": 0.82, "Se 4p": 0.21}}, "structure": {"cell": {"a": 6.672, "b": 11.12, "c": 7.137, "beta": 108.03}, "sites": [["Na", "2a", 0, 0, 0], ["Na", "4g", 0, 0.3281, 0], ["Mn", "2d", 0, 0.5, 0.5], ["V", "4h", 0, 0.1533, 0.5], ["Se", "4i", 0.2385, 0, 0.7197], ["Se", "8j", 0.2281, 0.334, 0.6996]], "relaxed_in": "r²SCAN", "starting_structure": "a calculated one from the Alexandria database"}, "ground_state": {"method": "r²SCAN", "program": "our DFT code", "energy_above_hull_meV_per_atom": 1, "magnetic_order": "ferromagnetic"}, "notes_on_the_results": {"notes": ["Within 1.5 eV of the Fermi level the density of states, per eV and atom and averaged over about 0.1 eV, is highest (0.72) at −0.65 eV. Unaveraged, it is under 0.002, as in a gap or a very light band, from about +0.73 to +1.18 eV."]}, "run_times": {"this_property": ["Our DFT code, r²SCAN single point with density of states (12 atoms, 294 k-points, 1,440-point k-mesh for the density of states, spin-polarised): 1.9 min on 16 vCPUs (Intel Xeon)."]}}